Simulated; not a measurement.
{"formula": "C4H5CdN2O4P", "space_group": "P2_1/c", "property": "Bader charges", "method": {"name": "r²SCAN+rVV10, with Bader's analysis of the density", "program": "our DFT code", "known_error": "In our tests on over 100 crystals, our DFT code's and VASP's mean charges of an element differed by 0.01 e in the median, and by about 0.3 e at most, in perchlorates, where our DFT code's match a calculation with all the electrons."}, "notes": ["Sites are numbered by element in the order of the structure's list, and are given only where an element's atoms differ by 0.05 e or more.", "A Bader charge is not an oxidation state: in a salt it's usually smaller, and in an alloy it also counts how the atoms share the space.", "Our own script averages the atoms' charges, and gives any maximum of the density on a bond between two like atoms of a non-metal or metalloid to those atoms.", "The remaining notes are on the crystal's structure and ground state.", "The gap in r²SCAN+rVV10 is typically 20 to 30% too narrow, by our tests."], "values": {"mean_charges_e": {"Cd": 1.42, "C": 0.41, "P": 3.7, "O": -1.45, "N": -1.28, "H": 0.31}, "charges_of_unlike_sites_e": {"C1": -0.01, "C2": 0.54, "C3": 0.56, "C4": 0.56, "O1": -1.5, "O2": -1.51, "O3": -1.52, "O4": -1.26, "H1": 0.64, "H2": 0.63, "H3": 0.11, "H4": 0.11, "H5": 0.08}, "mean_basin_volumes_Å3": {"Cd": 14.7, "C": 10.2, "P": 3.3, "O": 17.2, "N": 14.7, "H": 4.5}}, "structure": {"cell": {"a": 12.379, "b": 5.455, "c": 10.721, "beta": 93.21}, "sites": [["Cd", "4e", 0.1088, 0.0939, 0.2197], ["C", "4e", 0.2689, 0.7308, 0.3799], ["C", "4e", 0.3669, 0.0276, 0.2842], ["C", "4e", 0.3656, 0.6388, 0.4352], ["C", "4e", 0.4611, 0.5608, 0.8439], ["P", "4e", 0.137, 0.6052, 0.4158], ["O", "4e", 0.0564, 0.7427, 0.3276], ["O", "4e", 0.1266, 0.6605, 0.5534], ["O", "4e", 0.1408, 0.1686, 0.8906], ["O", "4e", 0.2037, 0.118, 0.6065], ["N", "4e", 0.2718, 0.577, 0.8028], ["N", "4e", 0.4611, 0.7423, 0.418], ["H", "4e", 0.1724, 0.5481, 0.1026], ["H", "4e", 0.1849, 0.1837, 0.5219], ["H", "4e", 0.3666, 0.0223, 0.9948], ["H", "4e", 0.3656, 0.1831, 0.2213], ["H", "4e", 0.4615, 0.5278, 0.1679]], "relaxed_in": "r²SCAN+rVV10", "starting_structure": "a measured one from the Crystallography Open Database"}, "ground_state": {"method": "r²SCAN+rVV10", "program": "our DFT code", "energy_above_hull_meV_per_atom": 209, "magnetic_order": "none"}, "run_times": {"this_property": ["Our DFT code, r²SCAN+rVV10 single point with Bader charges (68 atoms, 60 k-points): 49 s on 16 vCPUs (AMD EPYC)."]}}